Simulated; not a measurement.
{"formula": "Eu2Cl5", "space_group": "C2/c", "property": "relaxed structure and formation energy", "method": {"name": "r²SCAN+rVV10", "program": "dft"}, "notes": ["A learned potential took the relaxation's first steps, and DFT finished it. No distortion of lower symmetry was looked for, except any that an order of spins or orbitals brings, so the crystal may be unstable against one.", "The hull is built from a list of measured and predicted phases of these elements, in the same method. Most of those were relaxed by a learned potential and then loosely by DFT, which in a few left the potential's cell as it was.", "A label such as Cl1 counts that element's sites, in the structure's order.", "Our list of phases has no other structure of this formula, so none was compared.", "r²SCAN can make the volume of a compound of divalent Eu 5% too small."], "caution": "Some of these results are doubtful; see the notes after them.", "values": {"formation_energy_eV_per_atom": -2.708, "energy_above_hull_meV_per_atom": 0, "cohesive_energy_eV_per_atom": 4.33, "band_gap_eV": 0.0, "states_at_fermi_level_per_eV_per_atom": 1.48, "unenhanced_sommerfeld_coefficient_mJ_per_K2_per_mol_of_atoms": 3.48, "density_g_per_cm3": 4.57, "volume_Å3_per_atom": 24.96, "magnetic_order": "ferromagnetic", "kind_of_order_is_decided_in_this_method": false, "net_moment_μB_per_formula_unit": 13.0, "dimensions_of_bonding": 3, "is_polar": false, "nearest_neighbours_Å": {"Eu–Cl": 2.78}, "neighbours": {"Eu": "8 Cl at 2.78 to 3.18 Å", "Cl1": "4 Eu at 2.94 Å", "Cl2": "3 Eu (1 at 2.78, 1 at 2.79 and 1 at 3.18 Å, the nearest two 130° apart)", "Cl3": "3 Eu (1 at 2.82, 1 at 2.85 and 1 at 2.91 Å)"}, "lowest_mixture_of_other_formulas": [{"formula": "Eu6Cl13", "space_group": "C2/c", "share_of_atoms": 0.543, "formation_energy_eV_per_atom": -2.831, "structure_is_by_analogy": true}, {"formula": "EuCl3", "space_group": "P2_1/m", "share_of_atoms": 0.457, "formation_energy_eV_per_atom": -2.365, "structure_is_from": "the Materials Project"}], "energy_above_that_mixture_meV_per_atom": -90}, "structure": {"cell": {"a": 15.248, "b": 6.39, "c": 7.245, "beta": 98.02}, "sites": [["Eu", "8f", 0.1135, 0.2242, 0.0855], ["Cl", "4e", 0, 0.9251, 0.25], ["Cl", "8f", 0.0861, 0.3761, 0.4319], ["Cl", "8f", 0.2183, 0.0795, 0.8196]], "relaxed_in": "r²SCAN+rVV10", "before_relaxation": {"source": "a guess, made by putting other elements into another crystal's structure, and relaxing or resizing it with learned potentials", "space_group": "C2/c", "cell": {"a": 15.292, "b": 6.476, "c": 7.269, "beta": 97.83}, "sites": [["Eu", "8f", 0.114, 0.2261, 0.0852], ["Cl", "4e", 0, 0.9301, 0.25], ["Cl", "8f", 0.0865, 0.3823, 0.4289], ["Cl", "8f", 0.2182, 0.0769, 0.8208]]}}, "notes_on_the_results": {"notes": ["The states at the Fermi level are averaged over about 0.1 eV. Its bands overlap so little that this average may be what gives it most of them, so they and the Sommerfeld coefficient are only rough.", "Through its 8 Cl, Eu shares a face with 1 Eu, edges with 5 Eu, and corners with 5 Eu.", "The formation energy is relative to distorted bcc Eu (antiferromagnetic in r²SCAN+rVV10) and Cl₂ molecules.", "The relaxed crystal is itself among the listed phases, one built by analogy with a form of Pu₂Cl₅.", "The magnetic order is undecided, since the lowest states are too close to rank with confidence.", "Any gap is under 0.05 eV, as the valence and conduction bands touch or nearly do. r²SCAN puts europium's filled 4f states too high, which often closes a gap, and then makes its magnetic order unreliable. In that functional the crystal's electrons nearly fill whole bands, so the real one may well be a semiconductor.", "r²SCAN+rVV10 can choose the wrong magnetic order in a metal."], "on_the_method": {"known_error": "On compounds with a large volume per atom in our tests, it missed measured formation enthalpies by 0.06 eV per atom and volumes by 1.7% on average. Its competing phases and elements may have used any of our builds. Put on one zero, their energies agreed within 0.13 meV per atom in nine of ten, but about one magnetic run in fifty ended in another state."}}, "run_times": {"relaxation_and_ground_state": ["The learned potential PET-OMat, first guess at the structure, which DFT may not use (14 atoms): 11 s on 4 vCPUs (AMD EPYC).", "r²SCAN+rVV10 single point (14 atoms, 30 k-points, spin-polarised): 32 s on 4 vCPUs (Intel Xeon).", "r²SCAN+rVV10 single point, 14 runs (spin-polarised): from 9 s (14 atoms, 50 k-points, light settings) to 62 s (28 atoms, 144 k-points) on 16 vCPUs, summing to 4.4 min.", "r²SCAN+rVV10 relaxation (14 atoms, 120 k-points, spin-polarised, 5 steps): 28 s on 16 vCPUs (AMD EPYC).", "r²SCAN+rVV10 single point with band energies, 2 runs (14 atoms, 288 k-points, spin-polarised): 36 s (bands at 37 k-points) and 57 s (bands at 219 k-points) on 16 vCPUs (AMD EPYC).", "Together these used 1.8 vCPU-hours."]}}